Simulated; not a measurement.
{"formula": "C10H10Cl2O3", "space_group": "P2_1", "property": "Bader charges", "method": {"name": "r²SCAN+rVV10, with Bader's analysis of the density", "program": "our DFT code", "known_error": "In our tests on over 100 crystals, our DFT code's and VASP's mean charges of an element differed by 0.01 e in the median, and by about 0.3 e at most, in perchlorates, where our DFT code's match a calculation with all the electrons."}, "notes": ["Sites are numbered by element in the order of the structure's list, and are given only where an element's atoms differ by 0.05 e or more.", "A Bader charge is not an oxidation state: in a salt it's usually smaller, and in an alloy it also counts how the atoms share the space.", "Our own script averages the atoms' charges, and gives any maximum of the density on a bond between two like atoms of a non-metal or metalloid to those atoms.", "The remaining notes are on the crystal's structure and ground state.", "In a crystal of molecules, the gap in r²SCAN+rVV10 was typically 35 to 45% narrower than by G₀W₀ in our tests."], "values": {"mean_charges_e": {"C": 0.22, "H": 0.18, "O": -1.18, "Cl": -0.23}, "charges_of_unlike_sites_e": {"C1": -0.06, "C2": 1.03, "C3": 0.54, "C4": 0.05, "C5": 0.04, "C6": 0.51, "C7": 0.03, "C8": 0.02, "C9": 0.0, "C10": 0.01, "H1": 0.13, "H2": 0.06, "H3": 0.07, "H4": 0.06, "H5": 0.07, "H6": 0.64, "H7": 0.08, "H8": 0.06, "H9": 0.04, "H10": 0.62}, "mean_basin_volumes_Å3": {"C": 9.0, "H": 5.1, "O": 16.4, "Cl": 28.3}}, "structure": {"cell": {"a": 7.701, "b": 8.702, "c": 7.964, "beta": 110.52}, "sites": [["C", "2a", 0.0012, 0, 0.2892], ["C", "2a", 0.0862, 0.5861, 0.5967], ["C", "2a", 0.2007, 0.048, 0.3236], ["C", "2a", 0.2445, 0.0656, 0.1536], ["C", "2a", 0.2472, 0.9426, 0.0412], ["C", "2a", 0.2853, 0.5444, 0.6267], ["C", "2a", 0.2855, 0.2097, 0.0985], ["C", "2a", 0.2902, 0.9599, 0.8868], ["C", "2a", 0.3365, 0.1041, 0.8419], ["C", "2a", 0.334, 0.2297, 0.9478], ["H", "2a", 0.0053, 0.3771, 0.6858], ["H", "2a", 0.086, 0.5183, 0.851], ["H", "2a", 0.221, 0.1602, 0.3886], ["H", "2a", 0.2938, 0.4197, 0.6111], ["H", "2a", 0.2885, 0.8614, 0.8032], ["H", "2a", 0.3168, 0.7226, 0.4849], ["H", "2a", 0.3727, 0.118, 0.7233], ["H", "2a", 0.3696, 0.3433, 0.9156], ["H", "2a", 0.3662, 0.571, 0.7683], ["H", "2a", 0.4431, 0.9906, 0.4901], ["O", "2a", 0.0088, 0.6868, 0.4917], ["O", "2a", 0.3219, 0.9412, 0.4467], ["O", "2a", 0.3593, 0.6162, 0.5091], ["Cl", "2a", 0.1965, 0.7583, 0.0939], ["Cl", "2a", 0.2749, 0.3751, 0.2177]], "relaxed_in": "r²SCAN+rVV10", "starting_structure": "a measured one from the Crystallography Open Database"}, "ground_state": {"method": "r²SCAN+rVV10", "program": "our DFT code", "energy_above_hull_meV_per_atom": 249, "magnetic_order": "none"}, "notes_on_the_results": {"notes": ["The remaining notes are on the crystal's structure and ground state.", "Its volume ends 5% smaller than in the measured structure from which it began. The calculation leaves out thermal and zero-point expansion."]}, "run_times": {"this_property": ["Our DFT code, r²SCAN+rVV10 single point with Bader charges (50 atoms, 72 k-points): 26 s on 16 vCPUs (AMD EPYC)."]}}